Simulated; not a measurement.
{"formula": "YPdAl", "space_group": "P-62m", "property": "surface energy and work function", "of": {"face": "(1 0 -1 0)", "termination": "Y, with Pd at 0.50 Å beneath it as cut"}, "method": {"name": "r²SCAN on a slab", "program": "dft", "known_error": "In our r²SCAN tests, work functions were 0.2 eV too low on average and up to 0.7 (37 faces of 16 crystals), and five elements' mean surface energies within 21% of measurement; compounds' are untested."}, "notes": ["The surface stress is rough: in our test on one face of a metal, it went from 0.8 to 1.9 N/m with the mesh and the thickness.", "The cut breaks 13.7 Y–Al (3.22 Å), 13.7 Y–Pd (2.96 Å), 13.7 Y–Y (3.69 Å) and 6.9 Pd–Al (2.78 Å) bonds per nm², for the two new faces together.", "The slab is bare and stoichiometric. A learned potential (PET-OMat) chose its cut and starting positions, from which r²SCAN relaxed it. A reconstruction may have been missed, and no other thickness was tried.", "The remaining notes are on the crystal's structure and ground state.", "A real form can lie above another if it is made at high pressure or temperature. DFT can also misrank two forms, as r²SCAN puts rutile above anatase, and hcp Co above bcc."], "caution": "The crystal's structure or ground state is in some doubt; see the notes after the results.", "values": {"surface_energy_J_per_m2": 1.46, "work_function_eV": 2.95, "tensile_surface_stress_averaged_over_directions_N_per_m": 0.9, "outer_atoms_move_out_from_slab_middle_A": {"Y": -0.18}}, "structure": {"cell": {"a": 7.082, "c": 4.112}, "sites": [["Y", "3f", 0.4155, 0, 0], ["Pd", "1a", 0, 0, 0], ["Pd", "2d", "1/3", "2/3", 0.5], ["Al", "3g", 0.7661, 0, 0.5]], "relaxed_in": "r²SCAN", "starting_structure": "a calculated one from the Materials Project", "slab": {"atoms": 27, "thickness_A": 18.4, "surface_cell": {"a": 4.11, "b": 7.08, "gamma": 90.0}}}, "ground_state": {"method": "r²SCAN", "program": "dft", "energy_above_hull_meV_per_atom": 15, "magnetic_order": "none"}, "notes_on_the_results": {"notes": ["The remaining notes are on the crystal's structure and ground state.", "The crystal lies 15 meV per atom above another structure of this formula, one from the Materials Project in space group Pnma."]}, "run_times": {"this_property": ["The learned potential PET-OMat, first guess at the structure, which DFT may not use (9 atoms): 8 s on 4 vCPUs (Intel Xeon).", "The learned potential PET-OMat, screening and relaxations of candidate slabs, 3 runs (at most 112 atoms): from 21 s (1 face) to 3.1 min (11 faces) on 16 vCPUs, summing to 4.2 min.", "r²SCAN relaxation in a fixed cell, 3 runs (cell with vacuum): from 51 s (27 atoms, 54 k-points, 4 steps) to 66 s (36 atoms, 25 k-points, 5 steps) on 16 vCPUs (Intel Xeon), summing to 2.8 min.", "r²SCAN single point, 3 runs (cell with vacuum): from 14 s (27 atoms, 64 k-points) to 1.7 min (36 atoms, 49 k-points) on 16 vCPUs, summing to 3.0 min.", "r²SCAN single point, 3 runs (9 atoms): from 18 s (1,024 k-points) to 60 s (1,232 k-points) on 4 vCPUs (AMD EPYC), summing to 2.3 min.", "Together these used 2.8 vCPU-hours.", "These runs were for 3 cuts of its faces together."]}}